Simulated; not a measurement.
{"formula": "K3Na8Fe(NO3)2(SO4)6·6H2O", "space_group": "R-3", "property": "band gap and magnetic moments under pressure", "method": {"name": "r²SCAN+U+rVV10 (U = 2.5 eV on Fe), from cells of slightly less and more volume with the shape and atoms relaxed, at 0 K", "program": "dft", "known_error": "In our tests of r²SCAN on nine mostly stiff crystals without moments, the gap's dE/d ln V was on average 1.0 eV from the measured one and its dE/dP 7 meV per GPa, though a soft crystal's error per GPa can be many times that, and those tests say nothing of a magnet's slopes."}, "notes": ["Its molecules, chains or layers are only weakly bound to one another, so the modulus, and any slope per GPa, is rough.", "The remaining notes are on the crystal's structure and ground state.", "In our tests on oxides, the gap in r²SCAN with a U missed measured ones by 0.5 eV on average, and was about as often too wide as too narrow.", "r²SCAN+U+rVV10 can choose the wrong magnetic order, or give one to a crystal that really has none."], "caution": "The crystal's structure or ground state is in some doubt; see the notes after the results.", "structure": {"cell": {"a": 10.745, "c": 24.734}, "sites": [["K", "9d", 0.5, 0, 0.5], ["Na", "6c", 0, 0, 0.3728], ["Na", "18f", 0.0251, 0.5031, 0.7423], ["Fe", "3b", 0, 0, 0.5], ["N", "6c", 0, 0, 0.0723], ["H", "18f", 0.0293, 0.7938, 0.693], ["H", "18f", 0.0612, 0.229, 0.6939], ["S", "18f", 0.0104, 0.498, 0.1109], ["O", "18f", 0.0045, 0.3924, 0.9193], ["O", "18f", 0.0281, 0.7439, 0.2522], ["O", "18f", 0.0554, 0.5251, 0.8354], ["O", "18f", 0.0465, 0.1631, 0.4496], ["O", "18f", 0.0638, 0.1348, 0.9279], ["O", "18f", 0.093, 0.8728, 0.6691]], "relaxed_in": "r²SCAN+U+rVV10 (U = 2.5 eV on Fe)", "starting_structure": "a measured one from the Crystallography Open Database"}, "values": {"gap_slope_with_pressure_meV_per_GPa": 39.9, "gap_slope_with_log_volume_eV": -1.37, "least_direct_gap_slope_with_log_volume_eV": -1.37, "log_moment_slope_with_log_volume": 0.0, "hydrostatic_bulk_modulus_GPa": 34.4}, "ground_state": {"method": "r²SCAN+U+rVV10", "program": "dft", "energy_above_hull_meV_per_atom": 0, "band_gap_eV": 2.53, "magnetic_order": "ferromagnetic", "kind_of_order_is_decided_in_this_method": false}, "notes_on_the_results": {"notes": ["With 2% less and more volume (steps of 0.02 in ln V), and the shape and atoms relaxed, in the same magnetic order, the pressure changes by +0.72 and −0.65 GPa, which is a bulk modulus of 34.4 GPa. Each 1% of volume changes a by 0.35% and c by 0.29%.", "The r²SCAN+U+rVV10 gap changes by +27 meV when squeezed and by −28 meV when stretched, so dE/d ln V is −1.37 eV and dE/dP is 39.9 meV per GPa.", "The gap stays direct, so the least direct gap has nearly the same slope.", "The integral of the spin density's size, which is 0.07 μB per atom, changes by −0.01% when squeezed and by +0.01% when stretched, so d ln m/d ln V is 0.00. The net moment doesn't change.", "The remaining notes are on the crystal's structure and ground state.", "The magnetic order is undecided, since the lowest states are too close to rank with confidence. The spins lie 10.3 Å or more apart and hardly couple, so they would be paramagnetic at all but the lowest temperatures."]}, "run_times": {"this_property": ["r²SCAN+U+rVV10 relaxation in a fixed cell, 5 runs (68 atoms, 4×4×4 k-mesh, spin-polarised): from 37 s (1 step) to 4.1 min (6 steps) on 16 vCPUs, summing to 9.7 min.", "r²SCAN+U+rVV10 single point with band energies, 3 runs (68 atoms, 4×4×4 k-mesh, bands at 26 k-points, spin-polarised): 62 s to 1.7 min each on 16 vCPUs (Intel Xeon), summing to 4.2 min.", "Together these used 3.7 vCPU-hours."]}}